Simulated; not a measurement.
{"formula": "Am2O2Se", "space_group": "P-3m1", "property": "plasma frequency and Fermi velocity", "method": {"name": "r²SCAN", "program": "The DFT code and BoltzTraP2 26.3.1", "known_error": "In our tests on 28 metals, its plasma frequencies missed the measured ones by 13% in the median and were mostly too high, most of all in the magnets Fe and FeSn, at 1.7 and 2.6 times the measured."}, "notes": ["BoltzTraP2 interpolated the bands from 294 irreducible k-points. The sums over the Fermi surface are at 300 K, without spin–orbit coupling. The plasma frequency is Drude's, unscreened. All electrons are taken to have one mean free path λ, which isn't calculated. Correlations that make electrons heavier are left out.", "In reality an actinide's 5f bands are much changed by spin–orbit coupling and by correlation, which are left out, so these figures are only a rough guide wherever those bands reach the Fermi level.", "These are the figures of the magnetic order that is given, and can change much with that order.", "The remaining notes are on the crystal's structure and ground state.", "Nearly all the compounds of Am from which the hull is built are copies of like elements' compounds, so a missing competing phase is likelier than usual.", "A partly filled 5f shell has several states in r²SCAN, and a calculation can end in one that is up to 0.1 eV per atom above the lowest, with another gap and another ranking of the magnetic orders. In our tests against measurement, r²SCAN bound trivalent americium too weakly, by about 0.8 eV for each Am atom, and tetravalent by 0.4. So it can make americium divalent where it really isn't.", "The ground state's moments on americium are the spins alone, without the orbital moments that spin–orbit coupling brings. In trivalent americium, the usual kind, the orbital moment cancels the spin, so americium may really have no moment.", "r²SCAN can give a metal moments that are too large, or that the real one lacks, and can choose the wrong order."], "caution": "The crystal's structure or ground state is in some doubt; see the notes after the results.", "structure": {"cell": {"a": 3.947, "c": 6.961}, "sites": [["Am", "2d", "1/3", "2/3", 0.2878], ["O", "2d", "1/3", "2/3", 0.623], ["Se", "1a", 0, 0, 0]], "relaxed_in": "r²SCAN", "starting_structure": "a guess, made by putting other elements into another crystal's structure, with its cell estimated from like compounds, by learned potentials and a fit to DFT's volumes"}, "values": {"plasma_frequency_eV": 1.35, "rms_fermi_velocity_1e5_m_per_s": 1.51, "resistivity_times_mean_free_path_1e-16_ohm_m2": 42.7, "lowest_plasma_frequency_eV": 1.22, "highest_plasma_frequency_eV": 1.4, "resistivity_times_mean_free_path_along_best_axis_1e-16_ohm_m2": 41.0, "resistivity_times_mean_free_path_along_worst_axis_1e-16_ohm_m2": 46.6, "spin_polarisation_of_current_percent": 100}, "ground_state": {"method": "r²SCAN", "program": "dft", "energy_above_hull_meV_per_atom": 0, "magnetic_order": "ferromagnetic"}, "notes_on_the_results": {"notes": ["The plasma frequency is 1.40 eV in the ab plane and 1.22 along c, with a root mean square of 1.35.", "The resistivity times λ is 41.0 × 10⁻¹⁶ Ω m² in the ab plane and 46.6 along c, with a harmonic mean of 42.7.", "The mean plasma frequency is 1.35 eV for the majority spin and 0.00 eV for the minority spin, which add in squares. In these sums the two spins have 0.57 and 0.00 states per eV and atom. With one relaxation time, the current's spin polarisation is 100%, in favour of the majority spin.", "The remaining notes are on the crystal's structure and ground state.", "One compound that might be among its lowest competing phases, Am₁₀OSe₁₄ (structure by analogy, space group I4_1/acd, with 100 atoms in its primitive cell), went uncalculated, so the energy above the hull may be too low.", "r²SCAN puts the filled 5f levels of americium too high and the empty ones too low, which can close a gap, and then makes its magnetic order unreliable. Such salts are usually insulators, so the real crystal may well have a gap.", "Spin–orbit coupling takes the ground state's density of states at the Fermi level from 0.56 to 1.09 per eV per atom. So large a change may come from a sharp peak, and is then unreliable."]}, "run_times": {"this_property": ["r²SCAN single point with band energies, 3 runs (5 atoms, 1,352 k-points, spin-polarised): from 18 s (bands at 320 k-points) to 45 s (bands at 101 k-points) on 16 vCPUs, summing to 98 s.", "BoltzTraP2, band interpolation and Boltzmann transport, 2 runs (5 atoms, 6 bands): 3 s (101 irreducible k-points) and 4 s (294 irreducible k-points) on 4 vCPUs (AMD EPYC).", "Together these used 27 vCPU-minutes."]}}